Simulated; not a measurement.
{"step": "MoO(NH)(OH)* → MoO(OH)* + NH*", "face": "β-Mo₂N(001)", "about": "Part of a network of reactions for the thermal atomic layer deposition of Mo2N on itself. The slab was cut from the crystal at rev-vdW-DF2's lattice (a = 4.244, c = 7.987 Å), and is 10.3 Å thick, with its lowest 67% of atoms held and Mo and N outermost. In rev-vdW-DF2 it had the lowest surface energy of 12 endings with the film's own formula, of 8 low-index faces that aren't polar, each in its smallest cell. In rev-vdW-DF2's tests of this slab with Cl, CO and an adatom, a finer k-mesh than the energies' moved an energy of adsorption by up to 0.03 eV (1.3%), a wider cell (where the site was the same) by 0.01 eV (0.4%), and more held layers by 0.01 eV (0.6%), where the percentages are of those energies' mean size. In rev-vdW-DF2 3.5% of the bulk crystal's phonon modes are imaginary, down to 125i cm⁻¹, so it may distort, though this slab didn't. By that functional's static energies this ending would take up more N wherever the film is stable, so a lone fragment here binds to a face that would probably be partly covered. Vibrations are taken on a rigid slab, so by the reduced mass the stretch of a bond to one of its N, other than H's, can be a quarter or more too low. The film is taken to be this form of the crystal, though it may grow in another, or be amorphous.", "method": "Plane-wave PAW DFT in our DFT code. rev-vdW-DF2 made the structures and vibrations, from starts that learned potentials proposed, and r²SCAN+rVV10, optB88-vdW and RPBE are single points on those structures. optB88-vdW is close kin to rev-vdW-DF2, so their agreement shows little, and RPBE has no dispersion, so it binds large fragments too weakly. A star marks what is adsorbed. Each fragment is alone in its cell on a clean face, where a film that grows is crowded and rough. Energies are electronic, with no zero-point energy unless they say so. The slab is Mo72N36, with its lowest 72 atoms held, in a cell of 1.08 nm² by 27.5 Å, with a dipole correction. Its k-mesh is 2×2 shifted for structures and 3×3 shifted for energies, which are extrapolated from a Gaussian smearing of 0.2 eV. Each energy had a search for lower electronic states. rev-vdW-DF2's also tested for a magnet, and the other methods have spin only where it found one. Wavenumbers are with the slab held still, so by the reduced mass the stretch of a bond to one of its atoms is too low, by up to about half where that atom is much the lighter. Reactants and products are each at their lowest found, and apart, from runs that aren't among those timed here. Atoms count as bonded within 1.22 times the sum of their covalent radii plus 0.1 Å, and hollows of different stacking aren't told apart.", "search": "The learned potential PET-MAD began 18 scans and 40 guesses with the bonds half made, and refined the lowest, which it also tried at 24 other places. Another learned potential climbed from 32 copies of the lowest tops. DFT tried 2 of the lowest paths, and a lower one may exist. Moves between sites and conformers are taken to be faster than the step. One calculator jumped between all these structures, which is the likely cause of any warning on its trajectory's energy.", "known_errors": ["Against 15 barriers of small molecules on Ru, Rh, Ir and NiAl, derived from measurements (three are those of functionals that match molecular beams, one of them RPBE), the mean absolute error was 0.41 eV (46% of the mean size) in rev-vdW-DF2, 0.50 (55%) in r²SCAN+rVV10, 0.35 (39%) in optB88-vdW and 0.16 (18%) in RPBE. On average rev-vdW-DF2 put the 7 from the gas 0.56 eV (77%) too low, the 5 splittings on the surface 0.29 eV (31%) too low and the 3 recombinations 0.28 eV (22%) too high. In rev-vdW-DF2, 29 differences between them of over 0.2 eV (0.87 on average) were 58% off, and 86% had the right sign. So rev-vdW-DF2 missed our pass mark (0.2 eV and 25%, with differences under 50% off and 85% right in sign). RPBE met it. Trends between faces are barely tested. No measured case had a halogen, a precursor or a large ligand, or was on Mo or a silicide.", "In all 26 whole reactions that were checked against tabulated enthalpies (of metal halides, carbonyls and RuO₄), all four methods put the way from the gaseous precursor to the film too far uphill, by a mean 1.6 to 1.9 eV a molecule (47% to 57% of the mean size). Their spread doesn't show this error, and how it's shared among the steps is unknown.", "A random 162 steps were searched again on PET-MAD alone, about three times as hard and from another seed. In rev-vdW-DF2 its top was over 0.1 eV lower (about 14% of a typical barrier) in 24, and that much higher in 11. Only 10 of the lower ones were converged saddles that lead to the products, and those were at most 0.5 eV lower.", "As a test of the program alone, VASP made r²SCAN+rVV10 single points on the same structures for 1099 steps of smaller fragments without spin. Its barriers differed from our DFT code's by a mean 0.004 eV (0.6% of their mean size), and by at most 0.03."], "outcome": "The top is a saddle that was converged on DFT's forces, with a negative curvature along its mode. DFT relaxations from its two sides gave the structures before and after it. Those could stop at 0.05 eV/Å, so either may be a shelf and no true minimum.", "top_above_the_reactants_eV": {"rev-vdW-DF2": 0.86, "r²SCAN+rVV10": 0.86, "optB88-vdW": 0.81, "RPBE": 0.94, "range": "0.13 eV, 15% of their mean size (0.05 eV without RPBE)"}, "reaction_energy_eV": {"rev-vdW-DF2": -0.5, "r²SCAN+rVV10": -0.42, "optB88-vdW": -0.45, "RPBE": -0.3, "range": "0.20 eV, 48% of their mean size (0.08 eV without RPBE)", "signs": "agree"}, "rates": {"about": "By transition-state theory, at kT/h over the highest in free energy of the top and the two sides, with no tunnelling, diffusion or count of equivalent paths. Where two fragments meet, a constant is per site, and is to be multiplied by both coverages. The adsorbate's atoms vibrate harmonically on a rigid slab, with imaginary modes and those under 50 cm⁻¹ raised to that, which understates the entropy of what is loosely bound.", "°C": [200, 300, 400], "forward": {"rev-vdW-DF2_zero_point_change_to_the_top_eV": -0.02, "rev-vdW-DF2_prefactor_over_the_top_at_300_°C_per_s": "3.7e+12", "log10_rate_constant_per_s": {"rev-vdW-DF2": [3.6, 5.2, 6.3], "r²SCAN+rVV10": [3.7, 5.3, 6.4], "optB88-vdW": [4.2, 5.7, 6.7], "RPBE": [2.8, 4.5, 5.7], "range": [1.4, 1.2, 1.0], "range_without_RPBE": [0.6, 0.5, 0.4]}}, "backward": {"rev-vdW-DF2_zero_point_change_to_the_top_eV": -0.01, "rev-vdW-DF2_prefactor_over_the_top_at_300_°C_per_s": "4.1e+12", "log10_rate_constant_per_s": {"rev-vdW-DF2": [-1.8, 0.7, 2.5], "r²SCAN+rVV10": [-0.8, 1.5, 3.2], "optB88-vdW": [-0.7, 1.6, 3.2], "RPBE": [-0.5, 1.8, 3.4], "range": [1.3, 1.1, 0.9], "range_without_RPBE": [1.1, 0.9, 0.7]}}}, "in_rev-vdW-DF2": {"apart": {"MoO(NH)(OH)*": "Mo to 4 Mo; N to 1 Mo; O to 1 Mo (×2)", "MoO(OH)*": "Mo to 4 Mo; O to 1 Mo (×2)", "NH*": "N to 4 Mo"}, "along_the_path": {"before": {"eV_against_the_top_on_the_structures_mesh": -0.86, "parting_Mo1–N2_Å": 1.88, "bonded": "Mo to 4 Mo; N to 1 Mo; O to 1 Mo (×2)"}, "top": {"eV_against_the_top_on_the_structures_mesh": 0.0, "parting_Mo1–N2_Å": 2.73, "bonded": "Mo to 4 Mo; N to 2 Mo; O to 1 Mo (×2)"}, "after": {"eV_against_the_top_on_the_structures_mesh": -1.04, "parting_Mo1–N2_Å": 3.87, "bonded": "Mo to 4 Mo; N to 4 Mo; O to 1 Mo (×2)"}}, "at_the_top": {"bonds_to_the_slab_Å": {"Mo1–Mo(s)": [2.34, 2.81, 2.82, 3.36], "N2–Mo(s)": [2.09, 2.13], "O4–Mo(s)": [2.13], "O6–Mo(s)": [2.04]}, "own_bonds_Å": {"N2–H3": 1.03, "Mo1–O4": 2.07, "O4–H5": 0.98, "Mo1–O6": 1.83}, "bader_charge_e": -1.42, "bader_charges_e": {"Mo1": 1.06, "N2": -1.19, "H3": 0.32, "O4": -1.16, "H5": 0.55, "O6": -1.0}, "work_function_eV": {"clean": 4.15, "with_it": 4.16}, "d_band_centre_of_the_bonded_atoms_when_clean_eV": -0.31, "largest_move_of_a_slab_atom_Å": 0.37, "wavenumbers_cm-1": "92i 119 161 185 202 235 276 348 404 486 487 547 636 692 737 815 3293 3562", "structure_Å": "Mo1 0.00 0.00 1.60; N2 2.40 1.27 1.33; H3 2.34 2.11 1.92; O4 1.08 -1.74 1.91; H5 2.02 -1.63 2.18; O6 -1.62 0.83 1.85; Mo(s) -1.99 -1.93 -0.29; Mo(s) 0.97 1.07 -0.24; Mo(s) -1.99 0.93 -0.16; Mo(s) 0.85 -2.00 -0.20; Mo(s) 3.85 1.10 -0.17"}}, "run_times": ["a search for a fragment's poses with the learned potential PET-MAD (114 atoms): 1,010 s on 16 vCPUs (AMD EPYC).", "a search for a step's saddles with the learned potential PET-MAD (114 atoms): 3,430 s on 16 vCPUs (Intel Xeon).", "rev-vdW-DF2 search for a saddle and its ends in our DFT code, with the learned potential PET-MAD choosing the steps (114 atoms): 1,577 s on 16 vCPUs (AMD EPYC).", "rev-vdW-DF2 relaxation of a slab in our DFT code (108 atoms): 56 s on 16 vCPUs (AMD EPYC).", "rev-vdW-DF2 single point on a slab in our DFT code, with a search for lower electronic states, 3 runs (108 to 114 atoms): 31 to 1,487 s each on 16 vCPUs (AMD EPYC, Intel Xeon).", "r²SCAN+rVV10 single point on a slab in our DFT code, with a search for lower electronic states, 2 runs (108 to 114 atoms): 227 to 334 s each on 16 vCPUs (AMD EPYC).", "optB88-vdW single point on a slab in our DFT code, with a search for lower electronic states, 2 runs (108 to 114 atoms): 95 to 263 s each on 16 vCPUs (Intel Xeon).", "RPBE single point on a slab in our DFT code, with a search for lower electronic states, 2 runs (108 to 114 atoms): 69 to 122 s each on 16 vCPUs (Intel Xeon).", "searches for saddles and their ends with a learned potential, and not DFT (114 atoms): 24 s on one shared H100.", "rev-vdW-DF2 force constants of an adsorbate by finite differences in our DFT code (114 atoms): 674 s on 16 vCPUs (AMD EPYC)."]}